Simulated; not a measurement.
{"formula": "Bi4VTe7", "space_group": "P-3m1", "property": "refractive index and optical absorption", "method": {"name": "r²SCAN+rVV10 by independent particles, moved to HSE06's gap, without excitons, local fields, phonons or spin–orbit coupling", "program": "dft", "known_error": "In our test on PbTe, whose gap spin–orbit coupling nearly closes, this method falsely made it a solar cell of 28% efficiency."}, "notes": ["Spin–orbit coupling, which is left out, may change the gap and this spectrum.", "HSE06 can open a false gap in a magnetic chalcogenide, pnictide or intermetallic compound of V, Cr, Fe, Co or Ni that is really a metal, or make a real gap far too wide: in one of our tests three times the measured one.", "The onsets share the error of HSE06's gap. In our tests on 44 magnetic insulators of 3d metals, HSE06 missed the measured gap, mostly an edge of absorption, by 0.7 eV on average, and was usually too wide.", "Coordinates of k are in the reciprocal axes of the conventional cell.", "The remaining notes are on the crystal's structure and ground state.", "Without spin–orbit coupling, the gap in r²SCAN+rVV10 of a compound of Pb, Bi or Po can be far wider than the real one, as it is in PbTe and Bi₂Te₃.", "With spin–orbit coupling a gap in r²SCAN+rVV10 is usually too narrow, so it needn't be nearer the real one than the gap without.", "r²SCAN+rVV10 can choose the wrong magnetic order, or give one to a crystal that really has none."], "caution": "Some of these results are doubtful; see the notes after them.", "structure": {"cell": {"a": 4.337, "c": 24.311}, "sites": [["Bi", "2d", "1/3", "2/3", 0.1478], ["Bi", "2d", "1/3", "2/3", 0.4151], ["V", "1a", 0, 0, 0], ["Te", "1b", 0, 0, 0.5], ["Te", "2c", 0, 0, 0.2185], ["Te", "2d", "1/3", "2/3", 0.6564], ["Te", "2d", "1/3", "2/3", 0.9401]], "relaxed_in": "r²SCAN+rVV10", "starting_structure": "a calculated one from the Open Quantum Materials Database"}, "values": {"refractive_index_at_long_wavelengths": 4.46, "electronic_permittivity": 19.9, "refractive_index_at_589_nm": 5.86, "refractive_index_at_589_nm_by_polarisation": {"across c": 5.99, "along c": 5.65}, "birefringence_at_long_wavelengths": 0.25, "birefringence_at_589_nm": 0.335, "abbe_number": null, "onset_of_direct_absorption_at_1_per_μm_eV": 1.07, "onset_above_band_gap_eV": 0.07, "onset_of_direct_absorption_at_10_per_μm_eV": 1.48, "direct_absorption_at_589_nm_per_μm": 37, "efficiency_of_an_ideal_solar_cell_0.5_μm_thick_by_direct_absorption_percent": 28.7}, "ground_state": {"method": "r²SCAN+rVV10", "program": "dft", "energy_above_hull_meV_per_atom": 23, "magnetic_order": "ferromagnetic", "kind_of_order_is_decided_in_this_method": false}, "notes_on_the_results": {"notes": ["Spin–orbit coupling takes much of r²SCAN+rVV10's gap, so this spectrum, which lacks it, may be far from the real one.", "Every transition is moved up by 0.38 eV, which makes the least direct gap 1.00 eV, as in HSE06. That is also its band gap.", "The transition across r²SCAN+rVV10's least direct gap, at a point near k = (0, 0.1, 0.24), is weak: its Kane energy 2|p|²/m is 0.14 eV, as a mean over polarisations (0.00 across c and 0.42 along c). The first transition at that point whose mean Kane energy is 1 eV or more lies 0.40 eV higher.", "Some polarisation reaches 1 per μm at 1.06 eV, and at 1.26 eV all of them do, a spread of 0.20 eV. By axis, it is first reached at 1.06 eV across c and 1.26 eV along c.", "Up to 8 eV, the mean ε₂, smoothed, has a peak of 41 at 2.8 eV.", "Light of 589 nm lies above the direct gap, so the index there is the real part of a complex one, which we haven't tested and which can change fast with the wavelength. The mean index doesn't rise from 656 nm to 486, where it is 5.76 and 5.50, so it has no Abbe number.", "Sunlight (AM1.5G) offers 48.2 mA/cm² above the band gap of 1.00 eV, of which a film 500 nm thick on a mirror, with no reflection at its front, absorbs 44.1. With only the radiative loss of a perfect absorber with that gap, a film's efficiency would be 28.7%.", "In a magnet one shift for all transitions is crude, and those within an ion's own shell, which colour many such crystals, are missing. Local fields would lower the index and the absorption most for light polarised perpendicular to its layers. In our tests on four layered semiconductors, that index less the one within the layers was 0.2 to 0.6 too high, so a large birefringence may be half the real one, and a small one many times too small or of the wrong sign. With Bi, spin–orbit coupling could lower the edge by anything from almost nothing to about 1.2 eV, depending on which states form it. If p, d or f levels of Bi and Te form a band edge, spin–orbit coupling mixes them, which can brighten a weak or forbidden transition, though not one that parity forbids, and can shrink the spread between polarisations.", "The remaining notes are on the crystal's structure and ground state.", "The magnetic order is undecided, since the lowest states are too close to rank with confidence."]}, "run_times": {"this_property": ["HSE06 single point with band energies (12 atoms, 25 k-points, bands at 7 k-points, spin-polarised): 77 s on 16 vCPUs (AMD EPYC).", "PBEsol+U single point (12 atoms, 16 k-points, spin-polarised): 10 s on 4 vCPUs (AMD EPYC).", "HSE06 single point (12 atoms, 25 k-points, spin-polarised): 1.9 min on 16 vCPUs (AMD EPYC).", "r²SCAN+rVV10 single point with independent-particle optics, 2 runs (12 atoms, 162 k-points, spin-polarised): 43 s (1 k-point for the optics, 25 empty bands) and 11 min (74 empty bands) on 16 vCPUs (AMD EPYC).", "Together these used 4.0 vCPU-hours."]}}